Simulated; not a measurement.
{"formula": "HoMoO4Br", "space_group": "P-1", "property": "refractive index and optical absorption", "method": {"name": "r²SCAN by independent particles, moved to HSE06's gap, without excitons, local fields, phonons or spin–orbit coupling", "program": "our DFT code"}, "notes": ["The 4f electrons of Ho are held in the core, so every transition from or to them is missing, and the real crystal can absorb light below these onsets.", "The onsets share the error of HSE06's gap. In our tests on 25 oxides of early transition metals to which it gave 2 to 4 eV, HSE06 missed the measured gap, mostly an edge of absorption, by 0.4 eV on average, and was usually too wide.", "Coordinates of k are in the reciprocal axes of the conventional cell.", "The remaining notes are on the crystal's structure and ground state.", "Ho is calculated as trivalent, with its 4f electrons held in the core, so their moment and levels are left out. Its PAW file is pslibrary's, regenerated with an added f projector that was set by agreement with VASP.", "The gap in r²SCAN is usually too narrow, but the 4f levels that are left out, above all Pr's and Tb's, can really lie inside a wide gap, and make the real one narrower still."], "caution": "The crystal's structure or ground state is in some doubt; see the notes after the results.", "structure": {"cell": {"a": 6.91, "b": 7.196, "c": 10.786, "alpha": 102.96, "beta": 107.88, "gamma": 94.94}, "sites": [["Ho", "2i", 0.1207, 0.337, 0.2339], ["Ho", "2i", 0.1641, 0.1033, 0.7317], ["Mo", "2i", 0.2258, 0.8166, 0.1335], ["Mo", "2i", 0.2714, 0.5864, 0.6264], ["O", "2i", 0.0913, 0.0103, 0.183], ["O", "2i", 0.1439, 0.6321, 0.1988], ["O", "2i", 0.1562, 0.7801, 0.7024], ["O", "2i", 0.1566, 0.7356, 0.9581], ["O", "2i", 0.1669, 0.5045, 0.449], ["O", "2i", 0.2276, 0.3966, 0.6972], ["O", "2i", 0.4632, 0.3458, 0.3318], ["O", "2i", 0.5068, 0.112, 0.7956], ["Br", "2i", 0.2371, -0.0046, 0.4784], ["Br", "2i", 0.3141, 0.2817, 0.0178]], "relaxed_in": "r²SCAN", "starting_structure": "a calculated one from the Materials Project"}, "values": {"refractive_index_at_long_wavelengths": 2.02, "electronic_permittivity": 4.09, "refractive_index_at_589_nm": 2.08, "refractive_index_at_589_nm_by_polarisation": {"at 12° from b": 2.01, "at 17° from a": 2.1, "perpendicular to the ab plane": 2.14}, "birefringence_at_long_wavelengths": 0.12, "birefringence_at_589_nm": 0.133, "abbe_number": 24, "onset_of_direct_absorption_at_1_per_μm_eV": 3.9, "onset_above_band_gap_eV": 0.91, "onset_of_direct_absorption_at_10_per_μm_eV": 4.38, "direct_absorption_at_589_nm_per_μm": 0, "efficiency_of_an_ideal_solar_cell_0.5_μm_thick_by_direct_absorption_percent": 0.5}, "ground_state": {"method": "r²SCAN", "program": "our DFT code", "energy_above_hull_meV_per_atom": 0, "magnetic_order_without_4f_moments": "none"}, "notes_on_the_results": {"notes": ["Every transition is moved up by 0.75 eV, which makes the least direct gap 3.27 eV, as in HSE06. The band gap in HSE06 is 2.99 eV, and without phonons nothing is absorbed between the two.", "The transition across r²SCAN's least direct gap, at the zone-boundary point k = (0, 0.5, −0.5), is weak: its Kane energy 2|p|²/m is 0.02 eV, as a mean over polarisations. The first transition at that point whose mean Kane energy is 1 eV or more lies 2.45 eV higher.", "Direct absorption that is under 1 per μm, but can still matter in a thick piece, begins at the least direct gap of 3.27 eV.", "Some polarisation reaches 1 per μm at 3.87 eV, and at 3.95 eV all of them do, a spread of 0.08 eV. The first polarisation lies at 21° from c and the last at 59° from a, 79° apart.", "Up to 10 eV, the mean ε₂, smoothed, has peaks of 1.5 at 4.7 eV, 5.2 at 6.1 eV, 5.4 at 8.3 eV and 5.7 at 9.0 eV.", "Sunlight (AM1.5G) offers 1.9 mA/cm² above the band gap of 2.99 eV, of which a film 500 nm thick on a mirror, with no reflection at its front, absorbs 0.2 by direct transitions. With only the radiative loss of a perfect absorber with that gap, a film's efficiency would be 0.5%.", "The remaining notes are on the crystal's structure and ground state.", "Learned potentials relaxed some other structures of this formula and put them higher, and DFT didn't calculate them, so one may still be lower."], "on_the_method": {"known_error": "We have no test with 4f electrons held in the core, and in our tests on 54 other crystals with direct gaps over 1.2 eV, it missed the refractive index measured below the gap by 3% on average."}}, "run_times": {"this_property": ["Our DFT code, HSE06 single point with band energies (28 atoms, 24 k-points, bands at 4 k-points): 4.7 min on 32 vCPUs (AMD EPYC).", "Our DFT code, r²SCAN single point with independent-particle optics, 2 runs (28 atoms, 48 k-points): 35 s (1 k-point for the optics, 88 empty bands) and 8.4 min (138 empty bands) on 16 vCPUs (AMD EPYC).", "Together these used 4.9 vCPU-hours."]}}